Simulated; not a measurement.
{"formula": "TbFe4P12", "space_group": "Im-3", "property": "optical response and colour of a metal", "method": {"name": "r²SCAN", "program": "our DFT code", "known_error": "In our tests on 21 metals, its reflectance near 633 nm missed the measured one by 4 percentage points in the median, but by 19 to 28 in copper, TiN and AuAl₂, and in an earlier test by 38 in VN."}, "notes": ["The spectrum is that of independent particles, without local fields or spin–orbit coupling. The free electrons' damping isn't calculated, but taken as 0.1 eV. The transitions between bands are smeared by 0.1 eV, and their lifetimes, which would smooth peaks and dips, are left out.", "A reflectance is a flat surface's at normal incidence, and the colour is that of its mirror reflection in daylight. They and ε are means over polarisations. The film is free-standing and has that mean ε, and the sunlight is AM1.5G. The sphere is far smaller than the wavelength, and a value for a range is a mean over photon energy. The dip is the lowest clear local minimum from 390 to 750 nm, and its place is only rough.", "The 4f electrons of Tb are held in the core, so every transition from or to them is missing.", "The lowest plasmon is taken as the first energy at which ε₁ rises through zero with an ε₂ under 2, or under 5 if that zero is sharp. The strongest peak of energy loss can lie far higher. Over 8 eV ε₁ often grazes zero, so the plasmon can be many eV wide, and another zero could have counted. Its energy hasn't been tested against measurement.", "The remaining notes are on the crystal's structure and ground state.", "Tb is calculated as trivalent, with its 4f electrons held in the core, so their moment and levels are left out. Its PAW file is pslibrary's, regenerated with an added f projector that was set by agreement with VASP.", "r²SCAN puts the magnetic metals Cr, Fe and Co too low in energy beside many of their compounds, so one that has been made can seem unstable, most of all where that element is among its competing phases."], "values": {"unscreened_plasma_energy_of_free_electrons_eV": 1.58, "lowest_plasmon_eV": 21.68, "interband_onset_eV": null, "reflectance_percent": {"450 nm": 45, "550 nm": 47, "633 nm": 48, "650 nm": 48}, "permittivity_at_633_nm": {"ε1": 23, "ε2": 15}, "dip_in_reflectance": {"wavelength_nm": 480, "reflectance_percent": 44}, "interband_ε2": {"0.5 eV": 16, "0.75 eV": 5.2, "1 eV": 3.9, "1.25 eV": 1.5, "1.5 eV": 2.9, "2 eV": 15, "3 eV": 17, "5 eV": 20}, "colour_CIELAB": {"L*": 74, "a*": 1, "b*": 1, "C*": 2}, "sunlight_absorbed_by_an_opaque_piece_percent": 57, "daylight_through_a_10_nm_film_percent": 24, "absorption_of_a_small_sphere_in_water_um2_per_um3": {"400 to 700 nm": 5.2, "700 to 1350 nm": 0.86}, "mean_interband_ε2_from_800_to_2500_nm": 4.6}, "structure": {"cell": {"a": 7.758}, "sites": [["Tb", "2a", 0, 0, 0], ["Fe", "8c", 0.25, 0.25, 0.25], ["P", "24g", 0, 0.15, 0.3522]], "relaxed_in": "r²SCAN", "starting_structure": "a calculated one from the Materials Project"}, "ground_state": {"method": "r²SCAN", "program": "our DFT code", "energy_above_hull_meV_per_atom": 24, "magnetic_order_without_4f_moments": "none"}, "notes_on_the_results": {"notes": ["The mean ε₁ first rises through zero at 0.24 eV, but with an ε₂ of 38 that is too damped to count as a plasmon. The lowest zero that is sharp, or has little loss, is the plasmon at 21.68 eV.", "Up to 8 eV, the mean ε₂ of the transitions between bands has local peaks of 16 at 2.3 eV and 26 at 4.2 eV. It is already over 1 at 0.3 eV, the lowest energy that is looked at, so no onset is given. A clear window, in which it stays under 1 just above the plasmon, is looked for only where the plasmon lies under 5 eV.", "Between 0.5 and 5 eV, a small sphere of it in water absorbs with its most prominent peak at 0.61 eV, where its cross-section for each volume is 3.4 μm² per μm³ and ε is 5.9 + 11i. By 5 eV that cross-section has risen further, to 27. The sphere's plasmon needs ε₁ near −3.5 and a small ε₂."]}, "run_times": {"this_property": ["Our DFT code, r²SCAN single point with independent-particle optics (17 atoms, 256 k-points, 98 empty bands): 12 min on 4 vCPUs (AMD EPYC)."]}}